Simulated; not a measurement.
{"material": "amorphous Ta₀.₇Mg₀.₃O₂.₀₅ on GaN", "family": "amorphous insulators on GaN and silicon carbide", "design": {"channel": "GaN", "host": "Ta", "guest": "Mg", "share": 0.3, "nitrogen": 0}, "what": "one periodic stack of amorphous Ta₀.₇Mg₀.₃O₂.₀₅ and GaN(0001), with two interfaces", "formula": "Ga120Mg11Ta26H18N120O85", "method": "Quenched from the melt with the learned potential PET-MAD, and partly relaxed in r²SCAN with the channel's inner planes held. The barriers use this stack's line-up, HSE06 edges for the channel, and dielectric-dependent PBE0 edges for the vibrating glass. The channel is two mirrored halves, whose backs are capped with hydrogen and face each other across a gap.", "check_against_measurements": {"summary": "Barriers for holes were compared with 18 photoemission values from three groups, mostly of simple oxides on GaN. A change of insulator within one group's values was 0.63 eV off, against 1.03 eV for predicting no change, but among the metal oxides alone it was hardly better than predicting no change. Barriers for electrons failed the same check (1.6 eV off, no better than no change), and oxynitrides, the interface's own dipole and the other properties are unchecked.", "properties": {"barrier for holes": {"bar": "missed, with an error in a change of 0.63 eV, where 0.5 was allowed and predicting no change gives 1.03", "least_change_taken_as_resolved": "0.65 eV"}}, "failed": {"barrier for electrons": "an error in a change of 1.63 eV, against a bar of 0.50 and 1.60 for predicting no change"}}, "known_limit": "Against 12 measured cases on GaN and SiC, ten of this method's conduction edges were within about 0.8 eV, as often high as low. MgO's was about 3 eV too low, and that of an oxide of Al and Ti 1.5 eV too high. So a change in the barrier for electrons between insulators was no better than predicting none.", "caveats": ["By our own rule, a cell is partly crystallised if its cations' strongest Bragg peak is over half a perfect crystal's. Glassy ones have 0.15 to 0.4 of it, and some lie between.", "The hybrid's gaps of these glasses can miss those of real films by about 2 eV either way. Silica's is 9.9 eV against a measured 8.9 (Afanas'ev and Stesmans, 2000), and MgO's barriers on GaN are 2.3 eV for holes and 0.1 for electrons, against a measured 1.2 and 2.8 (Supardan and colleagues, 2019)."], "against_photoemission": "This very pair wasn't compared. In the check's Ta₂O₅ on GaN, the insulator's conduction edge over the channel's valence edge is 0.78 eV above one group's measured value, and the barrier for holes is 0.44 eV above one group's measured value. This design may miss by another amount.", "quench_ps": 14.1, "partly_crystallised": false, "strongest_bragg_peak_of_the_cations": 0.274, "barriers_ev": {"electrons": 1.632, "holes": 1.182}, "r2scan_gap_at_one_k_point_ev": 2.349, "largest_force_left_ev_angstrom": 0.025, "structure_from_learned_potential": {"lattice_angstrom": [[9.567, 5.524, 0.0], [-9.567, 5.524, 0.0], [0.0, 0.0, 47.362]], "sites_fractional": [["Ga", 0.9947, 0.496, 0.5924], ["Ga", 0.1639, 0.8327, 0.5914], ["Ga", 0.0043, 0.0044, 0.5931], ["Ga", 0.1672, 0.3296, 0.5947], ["Ga", 0.333, 0.6666, 0.5899], ["Ga", 0.3342, 0.1674, 0.5917], ["Ga", 0.499, 0.5026, 0.5921], ["Ga", 0.6626, 0.8315, 0.5916], ["Ga", 0.4985, 0.0038, 0.5875], ["Ga", 0.6678, 0.3394, 0.5952], ["Ga", 0.8344, 0.6751, 0.5945], ["Ga", 0.8268, 0.1645, 0.5905], ["N", 0.1627, 0.6635, 0.5789], ["N", 0.3277, 0.9987, 0.5776], ["N", 0.1675, 0.1677, 0.5783], ["N", 0.3294, 0.4976, 0.579], ["N", 0.4986, 0.8334, 0.5771], ["N", 0.502, 0.3365, 0.5798], ["N", 0.6671, 0.6686, 0.5788], ["N", 0.8328, 0.9984, 0.5797], ["N", 0.6655, 0.1747, 0.5774], ["N", 0.8324, 0.5066, 0.5799], ["N", 0.9996, 0.8362, 0.5791], ["N", 0.0002, 0.33, 0.5796], ["Ga", 0.1656, 0.666, 0.5375], ["Ga", 0.3316, 0.9999, 0.5368], ["Ga", 0.1665, 0.167, 0.5377], ["Ga", 0.3323, 0.4985, 0.5377], ["Ga", 0.5002, 0.8328, 0.5365], ["Ga", 0.5012, 0.3338, 0.5382], ["Ga", 0.6673, 0.6668, 0.5377], ["Ga", 0.8338, 0.9996, 0.5379], ["Ga", 0.6673, 0.1693, 0.5369], ["Ga", 0.8327, 0.501, 0.5385], ["Ga", 0.9993, 0.8334, 0.5379], ["Ga", 0.0012, 0.3332, 0.5381], ["N", 0.0, 0.5, 0.5241], ["N", 0.1667, 0.8333, 0.5241], ["N", 0.0, 0.0, 0.5241], ["N", 0.1667, 0.3333, 0.5241], ["N", 0.3333, 0.6667, 0.5241], ["N", 0.3333, 0.1667, 0.5241], ["N", 0.5, 0.5, 0.5241], ["N", 0.6667, 0.8333, 0.5241], ["N", 0.5, 0.0, 0.5241], ["N", 0.6667, 0.3333, 0.5241], ["N", 0.8333, 0.6667, 0.5241], ["N", 0.8333, 0.1667, 0.5241], ["Ga", 0.0, 0.5, 0.4827], ["Ga", 0.1667, 0.8333, 0.4827], ["Ga", 0.0, 0.0, 0.4827], ["Ga", 0.1667, 0.3333, 0.4827], ["Ga", 0.3333, 0.6667, 0.4827], ["Ga", 0.3333, 0.1667, 0.4827], ["Ga", 0.5, 0.5, 0.4827], ["Ga", 0.6667, 0.8333, 0.4827], ["Ga", 0.5, 0.0, 0.4827], ["Ga", 0.6667, 0.3333, 0.4827], ["Ga", 0.8333, 0.6667, 0.4827], ["Ga", 0.8333, 0.1667, 0.4827], ["N", 0.1667, 0.6667, 0.4692], ["N", 0.3333, 1.0, 0.4692], ["N", 0.1667, 0.1667, 0.4692], ["N", 0.3333, 0.5, 0.4692], ["N", 0.5, 0.8333, 0.4692], ["N", 0.5, 0.3333, 0.4692], ["N", 0.6667, 0.6667, 0.4692], ["N", 0.8333, 1.0, 0.4692], ["N", 0.6667, 0.1667, 0.4692], ["N", 0.8333, 0.5, 0.4692], ["N", 0.0, 0.8333, 0.4692], ["N", 1.0, 0.3333, 0.4692], ["Ga", 0.1667, 0.6667, 0.4279], ["Ga", 0.3333, 1.0, 0.4279], ["Ga", 0.1667, 0.1667, 0.4279], ["Ga", 0.3333, 0.5, 0.4279], ["Ga", 0.5, 0.8333, 0.4279], ["Ga", 0.5, 0.3333, 0.4279], ["Ga", 0.6667, 0.6667, 0.4279], ["Ga", 0.8333, 1.0, 0.4279], ["Ga", 0.6667, 0.1667, 0.4279], ["Ga", 0.8333, 0.5, 0.4279], ["Ga", 0.0, 0.8333, 0.4279], ["Ga", 1.0, 0.3333, 0.4279], ["N", 0.0, 0.5, 0.4144], ["N", 0.1667, 0.8333, 0.4144], ["N", 0.0, 0.0, 0.4144], ["N", 0.1667, 0.3333, 0.4144], ["N", 0.3333, 0.6667, 0.4144], ["N", 0.3333, 0.1667, 0.4144], ["N", 0.5, 0.5, 0.4144], ["N", 0.6667, 0.8333, 0.4144], ["N", 0.5, 0.0, 0.4144], ["N", 0.6667, 0.3333, 0.4144], ["N", 0.8333, 0.6667, 0.4144], ["N", 0.8333, 0.1667, 0.4144], ["Ga", 0.0, 0.5, 0.3731], ["Ga", 0.1667, 0.8333, 0.3731], ["Ga", 0.0, 0.0, 0.3731], ["Ga", 0.1667, 0.3333, 0.3731], ["Ga", 0.3333, 0.6667, 0.3731], ["Ga", 0.3333, 0.1667, 0.3731], ["Ga", 0.5, 0.5, 0.3731], ["Ga", 0.6667, 0.8333, 0.3731], ["Ga", 0.5, 0.0, 0.3731], ["Ga", 0.6667, 0.3333, 0.3731], ["Ga", 0.8333, 0.6667, 0.3731], ["Ga", 0.8333, 0.1667, 0.3731], ["N", 0.1667, 0.6667, 0.3595], ["N", 0.3333, 1.0, 0.3595], ["N", 0.1667, 0.1667, 0.3595], ["N", 0.3333, 0.5, 0.3595], ["N", 0.5, 0.8333, 0.3595], ["N", 0.5, 0.3333, 0.3595], ["N", 0.6667, 0.6667, 0.3595], ["N", 0.8333, 1.0, 0.3595], ["N", 0.6667, 0.1667, 0.3595], ["N", 0.8333, 0.5, 0.3595], ["N", 0.0, 0.8333, 0.3595], ["N", 1.0, 0.3333, 0.3595], ["H", 0.3333, 1.0, 0.338], ["H", 0.1667, 0.1667, 0.338], ["H", 0.3333, 0.5, 0.338], ["H", 0.5, 0.8333, 0.338], ["H", 0.6667, 0.6667, 0.338], ["H", 0.6667, 0.1667, 0.338], ["H", 0.8333, 0.5, 0.338], ["H", 0.0, 0.8333, 0.338], ["H", 1.0, 0.3333, 0.338], ["Ga", 0.9978, 0.4974, 0.0013], ["Ga", 0.1662, 0.8232, 0.9954], ["Ga", 0.9986, 0.9985, 0.0013], ["Ga", 0.1679, 0.3339, 0.0028], ["Ga", 0.3357, 0.6683, 0.0014], ["Ga", 0.3335, 0.1663, 0.0021], ["Ga", 0.4994, 0.5012, 0.0024], ["Ga", 0.6672, 0.8345, 0.0006], ["Ga", 0.5024, 0.0014, 0.9974], ["Ga", 0.6651, 0.3368, 0.9996], ["Ga", 0.8275, 0.6649, 0.0003], ["Ga", 0.8377, 0.1694, 0.0009], ["N", 0.1651, 0.664, 0.0135], ["N", 0.3302, 0.9939, 0.0112], ["N", 0.1658, 0.1645, 0.0143], ["N", 0.3329, 0.5008, 0.0144], ["N", 0.5014, 0.8373, 0.0137], ["N", 0.4981, 0.3326, 0.0148], ["N", 0.6665, 0.6686, 0.0149], ["N", 0.8366, 0.0032, 0.0145], ["N", 0.6685, 0.1698, 0.0125], ["N", 0.8322, 0.5009, 0.0135], ["N", 0.002, 0.8306, 0.0113], ["N", 0.0013, 0.3342, 0.0148], ["Ga", 0.1665, 0.667, 0.0546], ["Ga", 0.3328, 0.9976, 0.0537], ["Ga", 0.1665, 0.1661, 0.0555], ["Ga", 0.3336, 0.5006, 0.0555], ["Ga", 0.5008, 0.8347, 0.0546], ["Ga", 0.5002, 0.3333, 0.0555], ["Ga", 0.6672, 0.6675, 0.0554], ["Ga", 0.8337, 0.0005, 0.0553], ["Ga", 0.6665, 0.1669, 0.0542], ["Ga", 0.8328, 0.4999, 0.0548], ["Ga", 0.0011, 0.8325, 0.0539], ["Ga", 0.9997, 0.3333, 0.0556], ["N", 0.0, 0.5, 0.0684], ["N", 0.1667, 0.8333, 0.0684], ["N", 0.0, 0.0, 0.0684], ["N", 0.1667, 0.3333, 0.0684], ["N", 0.3333, 0.6667, 0.0684], ["N", 0.3333, 0.1667, 0.0684], ["N", 0.5, 0.5, 0.0684], ["N", 0.6667, 0.8333, 0.0684], ["N", 0.5, 0.0, 0.0684], ["N", 0.6667, 0.3333, 0.0684], ["N", 0.8333, 0.6667, 0.0684], ["N", 0.8333, 0.1667, 0.0684], ["Ga", 0.0, 0.5, 0.1097], ["Ga", 0.1667, 0.8333, 0.1097], ["Ga", 0.0, 0.0, 0.1097], ["Ga", 0.1667, 0.3333, 0.1097], ["Ga", 0.3333, 0.6667, 0.1097], ["Ga", 0.3333, 0.1667, 0.1097], ["Ga", 0.5, 0.5, 0.1097], ["Ga", 0.6667, 0.8333, 0.1097], ["Ga", 0.5, 0.0, 0.1097], ["Ga", 0.6667, 0.3333, 0.1097], ["Ga", 0.8333, 0.6667, 0.1097], ["Ga", 0.8333, 0.1667, 0.1097], ["N", 0.1667, 0.6667, 0.1232], ["N", 0.3333, 1.0, 0.1232], ["N", 0.1667, 0.1667, 0.1232], ["N", 0.3333, 0.5, 0.1232], ["N", 0.5, 0.8333, 0.1232], ["N", 0.5, 0.3333, 0.1232], ["N", 0.6667, 0.6667, 0.1232], ["N", 0.8333, 1.0, 0.1232], ["N", 0.6667, 0.1667, 0.1232], ["N", 0.8333, 0.5, 0.1232], ["N", 0.0, 0.8333, 0.1232], ["N", 1.0, 0.3333, 0.1232], ["Ga", 0.1667, 0.6667, 0.1645], ["Ga", 0.3333, 1.0, 0.1645], ["Ga", 0.1667, 0.1667, 0.1645], ["Ga", 0.3333, 0.5, 0.1645], ["Ga", 0.5, 0.8333, 0.1645], ["Ga", 0.5, 0.3333, 0.1645], ["Ga", 0.6667, 0.6667, 0.1645], ["Ga", 0.8333, 1.0, 0.1645], ["Ga", 0.6667, 0.1667, 0.1645], ["Ga", 0.8333, 0.5, 0.1645], ["Ga", 0.0, 0.8333, 0.1645], ["Ga", 1.0, 0.3333, 0.1645], ["N", 0.0, 0.5, 0.178], ["N", 0.1667, 0.8333, 0.178], ["N", 0.0, 0.0, 0.178], ["N", 0.1667, 0.3333, 0.178], ["N", 0.3333, 0.6667, 0.178], ["N", 0.3333, 0.1667, 0.178], ["N", 0.5, 0.5, 0.178], ["N", 0.6667, 0.8333, 0.178], ["N", 0.5, 0.0, 0.178], ["N", 0.6667, 0.3333, 0.178], ["N", 0.8333, 0.6667, 0.178], ["N", 0.8333, 0.1667, 0.178], ["Ga", 0.0, 0.5, 0.2193], ["Ga", 0.1667, 0.8333, 0.2193], ["Ga", 0.0, 0.0, 0.2193], ["Ga", 0.1667, 0.3333, 0.2193], ["Ga", 0.3333, 0.6667, 0.2193], ["Ga", 0.3333, 0.1667, 0.2193], ["Ga", 0.5, 0.5, 0.2193], ["Ga", 0.6667, 0.8333, 0.2193], ["Ga", 0.5, 0.0, 0.2193], ["Ga", 0.6667, 0.3333, 0.2193], ["Ga", 0.8333, 0.6667, 0.2193], ["Ga", 0.8333, 0.1667, 0.2193], ["N", 0.1667, 0.6667, 0.2329], ["N", 0.3333, 1.0, 0.2329], ["N", 0.1667, 0.1667, 0.2329], ["N", 0.3333, 0.5, 0.2329], ["N", 0.5, 0.8333, 0.2329], ["N", 0.5, 0.3333, 0.2329], ["N", 0.6667, 0.6667, 0.2329], ["N", 0.8333, 1.0, 0.2329], ["N", 0.6667, 0.1667, 0.2329], ["N", 0.8333, 0.5, 0.2329], ["N", 0.0, 0.8333, 0.2329], ["N", 1.0, 0.3333, 0.2329], ["H", 0.3333, 1.0, 0.2544], ["H", 0.1667, 0.1667, 0.2544], ["H", 0.3333, 0.5, 0.2544], ["H", 0.5, 0.8333, 0.2544], ["H", 0.6667, 0.6667, 0.2544], ["H", 0.6667, 0.1667, 0.2544], ["H", 0.8333, 0.5, 0.2544], ["H", 0.0, 0.8333, 0.2544], ["H", 1.0, 0.3333, 0.2544], ["O", 0.3556, 0.8931, 0.8309], ["O", 0.2058, 0.8064, 0.8994], ["O", 0.5898, 0.833, 0.6819], ["O", 0.3737, 0.2354, 0.6844], ["O", 0.3329, 0.3229, 0.866], ["O", 0.4376, 0.7503, 0.9099], ["Ta", 0.5237, 0.0337, 0.8476], ["Ta", 0.7541, 0.992, 0.7086], ["O", 0.2171, 0.6233, 0.8338], ["O", 0.565, 0.9158, 0.8682], ["O", 0.8625, 0.1866, 0.9611], ["O", 0.0361, 0.0143, 0.6321], ["O", 0.1449, 0.5312, 0.9209], ["O", 0.6211, 0.1516, 0.759], ["Ta", 0.9571, 0.858, 0.6622], ["O", 0.0933, 0.2368, 0.9158], ["Ta", 0.2125, 0.1726, 0.6557], ["Ta", 0.1595, 0.4201, 0.6896], ["O", 0.7738, 0.1417, 0.6283], ["O", 0.7111, 0.2125, 0.8572], ["O", 0.6355, 0.5927, 0.6809], ["O", 0.9662, 0.4534, 0.6303], ["O", 0.0837, 0.9706, 0.7631], ["Mg", 0.8228, 0.8339, 0.9404], ["Ta", 0.0126, 0.3413, 0.9398], ["O", 0.1232, 0.4532, 0.7248], ["O", 0.7894, 0.4945, 0.9153], ["Ta", 0.09, 0.8801, 0.8893], ["Mg", 0.1786, 0.4018, 0.7596], ["O", 0.9481, 0.3679, 0.8095], ["O", 0.9133, 0.9069, 0.8061], ["O", 0.8769, 0.9765, 0.7348], ["O", 0.3546, 0.5471, 0.6789], ["Ta", 0.5941, 0.9618, 0.651], ["O", 0.7872, 0.3853, 0.6872], ["O", 0.8083, 0.656, 0.9607], ["Ta", 0.4019, 0.2789, 0.7239], ["O", 0.5144, 0.5213, 0.9642], ["O", 0.3343, 0.6778, 0.6298], ["Mg", 0.344, 0.0185, 0.6955], ["Ta", 0.4705, 0.2958, 0.8786], ["O", 0.6983, 0.867, 0.9637], ["O", 0.7512, 0.9497, 0.912], ["O", 0.4754, 0.7898, 0.7921], ["O", 0.5247, 0.0308, 0.9587], ["O", 0.2122, 0.8438, 0.7165], ["O", 0.8116, 0.1722, 0.7221], ["Mg", 0.7598, 0.5347, 0.6639], ["O", 0.856, 0.4175, 0.7524], ["O", 0.774, 0.0272, 0.783], ["O", 0.9604, 0.8056, 0.9169], ["O", 0.5068, 0.5388, 0.6297], ["Ta", 0.6168, 0.8031, 0.8926], ["O", 0.5898, 0.2169, 0.9052], ["Mg", 0.8272, 0.5856, 0.8453], ["O", 0.638, 0.358, 0.9618], ["Ta", 0.2708, 0.7142, 0.9301], ["Ta", 0.9766, 0.5568, 0.7765], ["O", 0.1393, 0.6041, 0.6786], ["O", 0.0655, 0.0272, 0.8669], ["O", 0.4896, 0.9987, 0.6256], ["Ta", 0.6964, 0.2697, 0.725], ["O", 0.8718, 0.0734, 0.8429], ["O", 0.6052, 0.0689, 0.8117], ["O", 0.1537, 0.7704, 0.9562], ["Ta", 0.8288, 0.3084, 0.653], ["O", 0.7192, 0.0996, 0.6758], ["O", 0.3171, 0.0954, 0.7372], ["O", 0.4746, 0.3566, 0.9174], ["O", 0.3703, 0.9127, 0.7688], ["O", 0.8808, 0.5716, 0.8068], ["O", 0.3253, 0.3728, 0.7409], ["O", 0.3974, 0.8949, 0.6714], ["O", 0.327, 0.1767, 0.9624], ["O", 0.154, 0.3152, 0.9634], ["O", 0.5447, 0.141, 0.7056], ["O", 0.6077, 0.9095, 0.7361], ["Ta", 0.5316, 0.6466, 0.6617], ["O", 0.16, 0.2515, 0.6891], ["Ta", 0.5818, 0.9753, 0.7716], ["O", 0.2059, 0.0656, 0.9117], ["O", 0.0138, 0.0063, 0.9602], ["Mg", 0.9544, 0.6328, 0.9399], ["Mg", 0.1347, 0.2255, 0.8751], ["O", 0.7174, 0.7849, 0.8602], ["Ta", 0.8947, 0.9232, 0.8444], ["O", 0.9656, 0.7763, 0.8588], ["Mg", 0.6884, 0.0186, 0.9455], ["Ta", 0.2475, 0.7443, 0.6531], ["Ta", 0.1929, 0.8902, 0.7537], ["Mg", 0.8121, 0.1693, 0.8161], ["O", 0.1478, 0.9864, 0.675], ["O", 0.0146, 0.6934, 0.7474], ["O", 0.147, 0.8018, 0.6308], ["Ta", 0.63, 0.5075, 0.9381], ["O", 0.6476, 0.666, 0.9144], ["O", 0.0622, 0.2134, 0.776], ["O", 0.6468, 0.4255, 0.8645], ["O", 0.8397, 0.7149, 0.6331], ["O", 0.8816, 0.292, 0.9099], ["O", 0.1414, 0.7817, 0.791], ["O", 0.9363, 0.7019, 0.6823], ["Mg", 0.0425, 0.6542, 0.7085], ["Ta", 0.7659, 0.3403, 0.8893], ["O", 0.9805, 0.4708, 0.9621], ["O", 0.6969, 0.3615, 0.6344], ["Ta", 0.9501, 0.0272, 0.7718], ["O", 0.9838, 0.3227, 0.6723], ["O", 0.5928, 0.3722, 0.7328], ["Ta", 0.2932, 0.7521, 0.8018], ["O", 0.8581, 0.9274, 0.6809], ["O", 0.9212, 0.4936, 0.865], ["O", 0.0798, 0.3487, 0.8604], ["O", 0.6322, 0.8299, 0.6309], ["O", 0.1658, 0.5693, 0.7791], ["Mg", 0.4989, 0.1824, 0.9429], ["O", 0.3377, 0.1671, 0.6302], ["Ta", 0.166, 0.1512, 0.9417], ["O", 0.3398, 0.6841, 0.9631], ["O", 0.4203, 0.1195, 0.8619], ["O", 0.1839, 0.3013, 0.6328], ["Ta", 0.0446, 0.4648, 0.8414]]}, "structure_after_r2scan": {"lattice_angstrom": [[9.567, 5.524, 0.0], [-9.567, 5.524, 0.0], [0.0, 0.0, 47.362]], "sites_fractional": [["Ga", 0.9954, 0.4947, 0.5927], ["Ga", 0.1646, 0.8312, 0.5917], ["Ga", 0.0058, 0.0036, 0.5929], ["Ga", 0.1685, 0.3287, 0.5948], ["Ga", 0.3338, 0.6662, 0.5901], ["Ga", 0.336, 0.1673, 0.5919], ["Ga", 0.5002, 0.5021, 0.592], ["Ga", 0.6637, 0.8308, 0.5916], ["Ga", 0.4994, 0.0029, 0.5878], ["Ga", 0.6692, 0.3386, 0.5953], ["Ga", 0.8349, 0.6736, 0.594], ["Ga", 0.8279, 0.1633, 0.5907], ["N", 0.1635, 0.6627, 0.579], ["N", 0.3286, 0.9979, 0.5779], ["N", 0.1692, 0.1671, 0.5783], ["N", 0.3305, 0.4973, 0.5791], ["N", 0.4997, 0.8329, 0.5772], ["N", 0.5035, 0.3362, 0.5797], ["N", 0.668, 0.6681, 0.5786], ["N", 0.8342, 0.9978, 0.5796], ["N", 0.6666, 0.1737, 0.5776], ["N", 0.8336, 0.5054, 0.5799], ["N", 0.0012, 0.8355, 0.579], ["N", 0.001, 0.3291, 0.5797], ["Ga", 0.1656, 0.6659, 0.5376], ["Ga", 0.3316, 0.9998, 0.537], ["Ga", 0.1669, 0.167, 0.5377], ["Ga", 0.3324, 0.4985, 0.5378], ["Ga", 0.5003, 0.8328, 0.5366], ["Ga", 0.5014, 0.3338, 0.5382], ["Ga", 0.6674, 0.6668, 0.5377], ["Ga", 0.8339, 0.9995, 0.5379], ["Ga", 0.6673, 0.1692, 0.5371], ["Ga", 0.8328, 0.5008, 0.5385], ["Ga", 0.9997, 0.8334, 0.5379], ["Ga", 0.0013, 0.3331, 0.5382], ["N", 0.0, 0.5, 0.5241], ["N", 0.1667, 0.8333, 0.5241], ["N", 0.0, 0.0, 0.5241], ["N", 0.1667, 0.3333, 0.5241], ["N", 0.3333, 0.6667, 0.5241], ["N", 0.3333, 0.1667, 0.5241], ["N", 0.5, 0.5, 0.5241], ["N", 0.6667, 0.8333, 0.5241], ["N", 0.5, 0.0, 0.5241], ["N", 0.6667, 0.3333, 0.5241], ["N", 0.8333, 0.6667, 0.5241], ["N", 0.8333, 0.1667, 0.5241], ["Ga", 0.0, 0.5, 0.4827], ["Ga", 0.1667, 0.8333, 0.4827], ["Ga", 0.0, 0.0, 0.4827], ["Ga", 0.1667, 0.3333, 0.4827], ["Ga", 0.3333, 0.6667, 0.4827], ["Ga", 0.3333, 0.1667, 0.4827], ["Ga", 0.5, 0.5, 0.4827], ["Ga", 0.6667, 0.8333, 0.4827], ["Ga", 0.5, 0.0, 0.4827], ["Ga", 0.6667, 0.3333, 0.4827], ["Ga", 0.8333, 0.6667, 0.4827], ["Ga", 0.8333, 0.1667, 0.4827], ["N", 0.1667, 0.6667, 0.4692], ["N", 0.3333, 1.0, 0.4692], ["N", 0.1667, 0.1667, 0.4692], ["N", 0.3333, 0.5, 0.4692], ["N", 0.5, 0.8333, 0.4692], ["N", 0.5, 0.3333, 0.4692], ["N", 0.6667, 0.6667, 0.4692], ["N", 0.8333, 1.0, 0.4692], ["N", 0.6667, 0.1667, 0.4692], ["N", 0.8333, 0.5, 0.4692], ["N", 0.0, 0.8333, 0.4692], ["N", 1.0, 0.3333, 0.4692], ["Ga", 0.1667, 0.6667, 0.4279], ["Ga", 0.3333, 1.0, 0.4279], ["Ga", 0.1667, 0.1667, 0.4279], ["Ga", 0.3333, 0.5, 0.4279], ["Ga", 0.5, 0.8333, 0.4279], ["Ga", 0.5, 0.3333, 0.4279], ["Ga", 0.6667, 0.6667, 0.4279], ["Ga", 0.8333, 1.0, 0.4279], ["Ga", 0.6667, 0.1667, 0.4279], ["Ga", 0.8333, 0.5, 0.4279], ["Ga", 0.0, 0.8333, 0.4279], ["Ga", 1.0, 0.3333, 0.4279], ["N", 0.0, 0.5, 0.4144], ["N", 0.1667, 0.8333, 0.4144], ["N", 0.0, 0.0, 0.4144], ["N", 0.1667, 0.3333, 0.4144], ["N", 0.3333, 0.6667, 0.4144], ["N", 0.3333, 0.1667, 0.4144], ["N", 0.5, 0.5, 0.4144], ["N", 0.6667, 0.8333, 0.4144], ["N", 0.5, 0.0, 0.4144], ["N", 0.6667, 0.3333, 0.4144], ["N", 0.8333, 0.6667, 0.4144], ["N", 0.8333, 0.1667, 0.4144], ["Ga", 0.0, 0.5, 0.3731], ["Ga", 0.1667, 0.8333, 0.3731], ["Ga", 0.0, 0.0, 0.3731], ["Ga", 0.1667, 0.3333, 0.3731], ["Ga", 0.3333, 0.6667, 0.3731], ["Ga", 0.3333, 0.1667, 0.3731], ["Ga", 0.5, 0.5, 0.3731], ["Ga", 0.6667, 0.8333, 0.3731], ["Ga", 0.5, 0.0, 0.3731], ["Ga", 0.6667, 0.3333, 0.3731], ["Ga", 0.8333, 0.6667, 0.3731], ["Ga", 0.8333, 0.1667, 0.3731], ["N", 0.1667, 0.6667, 0.3595], ["N", 0.3333, 1.0, 0.3595], ["N", 0.1667, 0.1667, 0.3595], ["N", 0.3333, 0.5, 0.3595], ["N", 0.5, 0.8333, 0.3595], ["N", 0.5, 0.3333, 0.3595], ["N", 0.6667, 0.6667, 0.3595], ["N", 0.8333, 1.0, 0.3595], ["N", 0.6667, 0.1667, 0.3595], ["N", 0.8333, 0.5, 0.3595], ["N", 0.0, 0.8333, 0.3595], ["N", 1.0, 0.3333, 0.3595], ["H", 0.3333, 1.0, 0.338], ["H", 0.1667, 0.1667, 0.338], ["H", 0.3333, 0.5, 0.338], ["H", 0.5, 0.8333, 0.338], ["H", 0.6667, 0.6667, 0.338], ["H", 0.6667, 0.1667, 0.338], ["H", 0.8333, 0.5, 0.338], ["H", 0.0, 0.8333, 0.338], ["H", 1.0, 0.3333, 0.338], ["Ga", 0.9977, 0.4966, 0.001], ["Ga", 0.1655, 0.8222, 0.9953], ["Ga", 0.9989, 0.9986, 0.0009], ["Ga", 0.168, 0.3337, 0.0025], ["Ga", 0.3353, 0.668, 0.0013], ["Ga", 0.3335, 0.1663, 0.0019], ["Ga", 0.4996, 0.5008, 0.0023], ["Ga", 0.6673, 0.834, 0.0007], ["Ga", 0.5027, 0.001, 0.9973], ["Ga", 0.6648, 0.3361, 0.9993], ["Ga", 0.827, 0.6641, 0.0], ["Ga", 0.8378, 0.169, 0.0009], ["N", 0.1647, 0.6634, 0.0136], ["N", 0.3304, 0.9938, 0.0111], ["N", 0.1659, 0.1646, 0.0142], ["N", 0.3329, 0.5006, 0.0144], ["N", 0.5012, 0.8368, 0.0136], ["N", 0.4982, 0.3322, 0.0148], ["N", 0.6666, 0.6681, 0.0149], ["N", 0.8372, 0.0031, 0.0145], ["N", 0.6687, 0.1697, 0.0125], ["N", 0.8322, 0.5002, 0.0134], ["N", 0.0018, 0.8305, 0.0113], ["N", 0.0017, 0.334, 0.0147], ["Ga", 0.1663, 0.6668, 0.0546], ["Ga", 0.3328, 0.9976, 0.0535], ["Ga", 0.1664, 0.1662, 0.0553], ["Ga", 0.3335, 0.5006, 0.0554], ["Ga", 0.5006, 0.8347, 0.0546], ["Ga", 0.5002, 0.3333, 0.0553], ["Ga", 0.6672, 0.6675, 0.0553], ["Ga", 0.8339, 0.0006, 0.0552], ["Ga", 0.6665, 0.1669, 0.0541], ["Ga", 0.8327, 0.4998, 0.0546], ["Ga", 0.001, 0.8325, 0.0537], ["Ga", 0.9998, 0.3334, 0.0554], ["N", 0.0, 0.5, 0.0684], ["N", 0.1667, 0.8333, 0.0684], ["N", 0.0, 0.0, 0.0684], ["N", 0.1667, 0.3333, 0.0684], ["N", 0.3333, 0.6667, 0.0684], ["N", 0.3333, 0.1667, 0.0684], ["N", 0.5, 0.5, 0.0684], ["N", 0.6667, 0.8333, 0.0684], ["N", 0.5, 0.0, 0.0684], ["N", 0.6667, 0.3333, 0.0684], ["N", 0.8333, 0.6667, 0.0684], ["N", 0.8333, 0.1667, 0.0684], ["Ga", 0.0, 0.5, 0.1097], ["Ga", 0.1667, 0.8333, 0.1097], ["Ga", 0.0, 0.0, 0.1097], ["Ga", 0.1667, 0.3333, 0.1097], ["Ga", 0.3333, 0.6667, 0.1097], ["Ga", 0.3333, 0.1667, 0.1097], ["Ga", 0.5, 0.5, 0.1097], ["Ga", 0.6667, 0.8333, 0.1097], ["Ga", 0.5, 0.0, 0.1097], ["Ga", 0.6667, 0.3333, 0.1097], ["Ga", 0.8333, 0.6667, 0.1097], ["Ga", 0.8333, 0.1667, 0.1097], ["N", 0.1667, 0.6667, 0.1232], ["N", 0.3333, 1.0, 0.1232], ["N", 0.1667, 0.1667, 0.1232], ["N", 0.3333, 0.5, 0.1232], ["N", 0.5, 0.8333, 0.1232], ["N", 0.5, 0.3333, 0.1232], ["N", 0.6667, 0.6667, 0.1232], ["N", 0.8333, 1.0, 0.1232], ["N", 0.6667, 0.1667, 0.1232], ["N", 0.8333, 0.5, 0.1232], ["N", 0.0, 0.8333, 0.1232], ["N", 1.0, 0.3333, 0.1232], ["Ga", 0.1667, 0.6667, 0.1645], ["Ga", 0.3333, 1.0, 0.1645], ["Ga", 0.1667, 0.1667, 0.1645], ["Ga", 0.3333, 0.5, 0.1645], ["Ga", 0.5, 0.8333, 0.1645], ["Ga", 0.5, 0.3333, 0.1645], ["Ga", 0.6667, 0.6667, 0.1645], ["Ga", 0.8333, 1.0, 0.1645], ["Ga", 0.6667, 0.1667, 0.1645], ["Ga", 0.8333, 0.5, 0.1645], ["Ga", 0.0, 0.8333, 0.1645], ["Ga", 1.0, 0.3333, 0.1645], ["N", 0.0, 0.5, 0.178], ["N", 0.1667, 0.8333, 0.178], ["N", 0.0, 0.0, 0.178], ["N", 0.1667, 0.3333, 0.178], ["N", 0.3333, 0.6667, 0.178], ["N", 0.3333, 0.1667, 0.178], ["N", 0.5, 0.5, 0.178], ["N", 0.6667, 0.8333, 0.178], ["N", 0.5, 0.0, 0.178], ["N", 0.6667, 0.3333, 0.178], ["N", 0.8333, 0.6667, 0.178], ["N", 0.8333, 0.1667, 0.178], ["Ga", 0.0, 0.5, 0.2193], ["Ga", 0.1667, 0.8333, 0.2193], ["Ga", 0.0, 0.0, 0.2193], ["Ga", 0.1667, 0.3333, 0.2193], ["Ga", 0.3333, 0.6667, 0.2193], ["Ga", 0.3333, 0.1667, 0.2193], ["Ga", 0.5, 0.5, 0.2193], ["Ga", 0.6667, 0.8333, 0.2193], ["Ga", 0.5, 0.0, 0.2193], ["Ga", 0.6667, 0.3333, 0.2193], ["Ga", 0.8333, 0.6667, 0.2193], ["Ga", 0.8333, 0.1667, 0.2193], ["N", 0.1667, 0.6667, 0.2329], ["N", 0.3333, 1.0, 0.2329], ["N", 0.1667, 0.1667, 0.2329], ["N", 0.3333, 0.5, 0.2329], ["N", 0.5, 0.8333, 0.2329], ["N", 0.5, 0.3333, 0.2329], ["N", 0.6667, 0.6667, 0.2329], ["N", 0.8333, 1.0, 0.2329], ["N", 0.6667, 0.1667, 0.2329], ["N", 0.8333, 0.5, 0.2329], ["N", 0.0, 0.8333, 0.2329], ["N", 1.0, 0.3333, 0.2329], ["H", 0.3333, 1.0, 0.2544], ["H", 0.1667, 0.1667, 0.2544], ["H", 0.3333, 0.5, 0.2544], ["H", 0.5, 0.8333, 0.2544], ["H", 0.6667, 0.6667, 0.2544], ["H", 0.6667, 0.1667, 0.2544], ["H", 0.8333, 0.5, 0.2544], ["H", 0.0, 0.8333, 0.2544], ["H", 1.0, 0.3333, 0.2544], ["O", 0.3598, 0.8816, 0.8309], ["O", 0.2044, 0.8036, 0.9001], ["O", 0.5924, 0.8287, 0.6817], ["O", 0.372, 0.2234, 0.6855], ["O", 0.3262, 0.3144, 0.8657], ["O", 0.4353, 0.7469, 0.9102], ["Ta", 0.5258, 0.0305, 0.8471], ["Ta", 0.756, 0.9832, 0.7086], ["O", 0.2112, 0.6096, 0.8334], ["O", 0.5675, 0.9173, 0.8693], ["O", 0.8631, 0.1832, 0.9614], ["O", 0.0399, 0.0124, 0.6318], ["O", 0.142, 0.5263, 0.9207], ["O", 0.6271, 0.1418, 0.7592], ["Ta", 0.9595, 0.8528, 0.6616], ["O", 0.09, 0.2337, 0.9154], ["Ta", 0.2142, 0.1681, 0.6553], ["Ta", 0.1633, 0.4144, 0.689], ["O", 0.7749, 0.1376, 0.6285], ["O", 0.7107, 0.2097, 0.8573], ["O", 0.6399, 0.5896, 0.681], ["O", 0.9679, 0.4531, 0.6306], ["O", 0.0772, 0.9451, 0.763], ["Mg", 0.8187, 0.8285, 0.9401], ["Ta", 0.0109, 0.3383, 0.9394], ["O", 0.1285, 0.4373, 0.7248], ["O", 0.7844, 0.4895, 0.9155], ["Ta", 0.0895, 0.8785, 0.8896], ["Mg", 0.1851, 0.3838, 0.7593], ["O", 0.9554, 0.3512, 0.8073], ["O", 0.9128, 0.8934, 0.8067], ["O", 0.8734, 0.958, 0.7344], ["O", 0.3595, 0.5423, 0.6789], ["Ta", 0.5954, 0.9585, 0.6512], ["O", 0.7899, 0.3795, 0.6877], ["O", 0.807, 0.653, 0.9607], ["Ta", 0.412, 0.2647, 0.7248], ["O", 0.5123, 0.5161, 0.9642], ["O", 0.3342, 0.676, 0.6299], ["Mg", 0.3422, 0.0117, 0.6952], ["Ta", 0.4662, 0.2893, 0.8777], ["O", 0.6984, 0.8657, 0.9639], ["O", 0.7515, 0.9452, 0.9119], ["O", 0.4804, 0.7779, 0.7924], ["O", 0.5249, 0.0281, 0.9586], ["O", 0.2116, 0.8344, 0.7155], ["O", 0.8154, 0.1628, 0.7221], ["Mg", 0.7616, 0.5294, 0.6636], ["O", 0.8609, 0.405, 0.753], ["O", 0.7746, 0.0111, 0.7826], ["O", 0.9612, 0.8055, 0.9173], ["O", 0.5102, 0.5362, 0.6297], ["Ta", 0.6149, 0.7994, 0.8927], ["O", 0.5792, 0.2121, 0.9042], ["Mg", 0.8272, 0.5796, 0.8459], ["O", 0.6352, 0.3527, 0.9615], ["Ta", 0.2685, 0.7101, 0.9301], ["Ta", 0.9889, 0.5419, 0.7768], ["O", 0.1426, 0.5978, 0.6789], ["O", 0.062, 0.0227, 0.8674], ["O", 0.4888, 0.9935, 0.6258], ["Ta", 0.7013, 0.2627, 0.7258], ["O", 0.8703, 0.0659, 0.8425], ["O", 0.6085, 0.0596, 0.8115], ["O", 0.1517, 0.7664, 0.9564], ["Ta", 0.8312, 0.3046, 0.6533], ["O", 0.716, 0.0957, 0.6762], ["O", 0.3178, 0.0812, 0.7389], ["O", 0.4714, 0.3576, 0.9165], ["O", 0.3738, 0.8991, 0.7689], ["O", 0.9085, 0.5548, 0.8109], ["O", 0.3328, 0.3566, 0.7412], ["O", 0.3995, 0.8902, 0.6719], ["O", 0.3259, 0.1753, 0.9623], ["O", 0.1531, 0.3139, 0.9632], ["O", 0.5412, 0.1406, 0.707], ["O", 0.6074, 0.9003, 0.7356], ["Ta", 0.5359, 0.6429, 0.6618], ["O", 0.1617, 0.2453, 0.6882], ["Ta", 0.5836, 0.9632, 0.7715], ["O", 0.207, 0.0638, 0.9116], ["O", 0.0149, 0.0069, 0.96], ["Mg", 0.9514, 0.6294, 0.9396], ["Mg", 0.1266, 0.2228, 0.8741], ["O", 0.7131, 0.7787, 0.8604], ["Ta", 0.892, 0.9153, 0.8447], ["O", 0.9625, 0.7707, 0.8596], ["Mg", 0.6899, 0.0168, 0.9452], ["Ta", 0.2479, 0.7407, 0.6536], ["Ta", 0.1964, 0.8769, 0.7533], ["Mg", 0.8158, 0.1566, 0.814], ["O", 0.1499, 0.98, 0.6743], ["O", 0.0207, 0.6761, 0.7474], ["O", 0.1477, 0.799, 0.6312], ["Ta", 0.6264, 0.5026, 0.9375], ["O", 0.6477, 0.664, 0.915], ["O", 0.0646, 0.1936, 0.775], ["O", 0.642, 0.4211, 0.8638], ["O", 0.8416, 0.7121, 0.6325], ["O", 0.8727, 0.2843, 0.9107], ["O", 0.1451, 0.7653, 0.7905], ["O", 0.9383, 0.6965, 0.6817], ["Mg", 0.0409, 0.6461, 0.7078], ["Ta", 0.7618, 0.3352, 0.8891], ["O", 0.978, 0.4668, 0.962], ["O", 0.6992, 0.3592, 0.6345], ["Ta", 0.949, 0.0088, 0.7713], ["O", 0.985, 0.3164, 0.672], ["O", 0.6038, 0.3678, 0.7346], ["Ta", 0.2988, 0.7407, 0.8022], ["O", 0.8609, 0.9239, 0.68], ["O", 0.9154, 0.4868, 0.8663], ["O", 0.0666, 0.3443, 0.8604], ["O", 0.6349, 0.828, 0.6308], ["O", 0.174, 0.5543, 0.7783], ["Mg", 0.4964, 0.1778, 0.9425], ["O", 0.3444, 0.1688, 0.6303], ["Ta", 0.1663, 0.151, 0.9412], ["O", 0.3369, 0.6792, 0.9631], ["O", 0.4195, 0.1172, 0.8592], ["O", 0.1862, 0.299, 0.6327], ["Ta", 0.0323, 0.4576, 0.8397]]}, "definitions": "The barrier for holes is the channel's valence edge less the insulator's, and that for electrons is the insulator's conduction edge less the channel's. By our own rule, the glass's valence edge passes over one filled level for every 20 anions, which in oxides usually puts it 0.2 to 0.7 eV under the highest, and with nitrogen can put it further. Its conduction edge passes over up to as many empty levels that are spread over fewer than ten atoms.", "run_times": ["r²SCAN and HSE06 on the channel's crystal (4 atoms): 11 s on 16 vCPUs (Intel Xeon).", "melt, quench and vibrations of the glass with PET-MAD, 6 runs (104 atoms): 2,149 to 2,491 s each on 4 vCPUs (AMD EPYC).", "r²SCAN relaxation of the glass in the DFT code, 6 runs (104 atoms): 191 to 600 s each on 16 vCPUs (AMD EPYC, Intel Xeon).", "levels of the glass in the DFT code, once with HSE06 and twice with dielectric-dependent PBE0, 6 runs (104 atoms): 211 to 455 s each on 16 vCPUs (AMD EPYC, Intel Xeon).", "melt and quench of the insulator on the channel with PET-MAD, 10 runs (290 atoms): 574 to 5,122 s each on 16 vCPUs (AMD EPYC, Intel Xeon).", "r²SCAN relaxation of the stack in the DFT code, 10 runs (380 atoms): 436 to 2,173 s each on 16 vCPUs (AMD EPYC, Intel Xeon)."]}